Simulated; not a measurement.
{"formula": "LiTlBaCl4", "space_group": "P2_1/m", "property": "electric field gradients and quadrupole couplings", "method": {"name": "r²SCAN+rVV10", "program": "dft", "known_error": "In our tests on 74 crystals, 83 quadrupole couplings of various elements lay typically 10% from the measured ones, and within 25% four times in five, though small ones can be far off."}, "notes": ["The gradients are for atoms at rest. Vzz is the tensor's principal value of largest size. A coupling is the size of eQVzz/h, for the isotope's tabulated quadrupole moment Q (Stone, IAEA, INDC(NDS)-0833, 2021). A site's number counts its element's sites in the structure's order.", "Spin–orbit coupling is left out, which can move the gradients at and beside Tl. In our tests it moved some heavy elements' by next to nothing, and Bi's in Bi₂Se₃ by over half.", "We haven't compared a gradient at Tl with measurement, so the known error doesn't cover it.", "The remaining notes are on the crystal's structure and ground state.", "Without spin–orbit coupling, the gap in r²SCAN+rVV10 of a halide of Tl or Pb is typically about 10% too narrow.", "With spin–orbit coupling a gap in r²SCAN+rVV10 is usually too narrow, so it needn't be nearer the real one than the gap without."], "caution": "Some of these results are doubtful; see the notes after them.", "structure": {"cell": {"a": 6.939, "b": 6.779, "c": 8.694, "beta": 108.72}, "sites": [["Li", "2e", 0.2057, 0.25, 0.2839], ["Tl", "2e", 0.7196, 0.25, 0.9339], ["Ba", "2e", 0.7688, 0.25, 0.4486], ["Cl", "2e", 0.3903, 0.25, 0.5641], ["Cl", "2e", 0.4163, 0.25, 0.1292], ["Cl", "4f", 0.0193, 0.0042, 0.7481]], "relaxed_in": "r²SCAN+rVV10", "starting_structure": "a calculated one from the Alexandria database"}, "values": {"sites": {"Li": {"Vzz_1e21_V_per_m2": -0.051, "asymmetry": 0.67, "isotope": "7Li", "quadrupole_coupling_size_MHz": 0.049, "highest_NQR_line_MHz": 0.026}, "Tl": {"Vzz_1e21_V_per_m2": -4.3, "asymmetry": 0.34}, "Ba": {"Vzz_1e21_V_per_m2": 6.19, "asymmetry": 0.96, "isotope": "137Ba", "quadrupole_coupling_size_MHz": 35.3, "highest_NQR_line_MHz": 20.2}, "Cl1": {"Vzz_1e21_V_per_m2": -1.4, "asymmetry": 0.33, "Vzz_axis": "at 73° to its shortest bond (to Li)", "isotope": "35Cl", "quadrupole_coupling_size_MHz": 2.77, "highest_NQR_line_MHz": 1.41}, "Cl2": {"Vzz_1e21_V_per_m2": 2.57, "asymmetry": 0.69, "Vzz_axis": "towards a neighbouring Li", "isotope": "35Cl", "quadrupole_coupling_size_MHz": 5.07, "highest_NQR_line_MHz": 2.73}, "Cl3": {"Vzz_1e21_V_per_m2": -3.4, "asymmetry": 0.11, "Vzz_axis": "at 22° to its shortest bond (to Li)", "isotope": "35Cl", "quadrupole_coupling_size_MHz": 6.71, "highest_NQR_line_MHz": 3.36}}}, "ground_state": {"method": "r²SCAN+rVV10", "program": "dft", "energy_above_hull_meV_per_atom": 62, "magnetic_order": "none"}, "notes_on_the_results": {"notes": ["By Löwdin's projections, Cl1's p orbital along the axis of Vzz holds 1.86 electrons, and the two across it 1.85 each on average; Cl2's p orbital along the axis of Vzz holds 1.83 electrons, and the two across it 1.86 each on average; Cl3's p orbital along the axis of Vzz holds 1.89 electrons, and the two across it 1.83 each on average. These counts move charge from anions to cations, so they compare only between sites with like neighbours, and to about 0.03 electron. In our tests an imbalance of under 0.2 electron followed the gradient poorly.", "Where the asymmetry is near 1, Vzz's sign and axis say little."]}, "run_times": {"this_property": ["r²SCAN+rVV10 single point with electric field gradients (14 atoms, 96 k-points): 11 s on 16 vCPUs (Intel Xeon).", "r²SCAN+rVV10 single point (14 atoms, 96 k-points): 11 s on 16 vCPUs (Intel Xeon).", "Together these used 5.9 vCPU-minutes."]}}